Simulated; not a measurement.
{"formula": "BaLa3S4", "space_group": "P6_3/mmc", "property": "Bader charges", "method": {"name": "r²SCAN+rVV10, with Bader's analysis of the density", "program": "our DFT code", "known_error": "In our tests on over 100 crystals, our DFT code's and VASP's mean charges of an element differed by 0.01 e in the median, and by about 0.3 e at most, in perchlorates, where our DFT code's match a calculation with all the electrons."}, "notes": ["Sites are numbered by element in the order of the structure's list, and are given only where an element's atoms differ by 0.05 e or more.", "A Bader charge is not an oxidation state: in a salt it's usually smaller, and in an alloy it also counts how the atoms share the space.", "Our own script averages the atoms' charges, and gives any maximum of the density on a bond between two like atoms of a non-metal or metalloid to those atoms.", "Electrons between the atoms, as in an electride, count as an atom's unless the density has a maximum there."], "values": {"mean_charges_e": {"Ba": 1.3, "La": 1.61, "S": -1.54}, "charges_of_unlike_sites_e": {"La1": 1.56, "La2": 1.64, "S1": -1.49, "S2": -1.59}, "mean_basin_volumes_Å3": {"Ba": 27.7, "La": 22.7, "S": 29.5}}, "structure": {"cell": {"a": 4.194, "c": 28.05}, "sites": [["Ba", "2c", "1/3", "2/3", 0.25], ["La", "2a", 0, 0, 0], ["La", "4f", "1/3", "2/3", 0.6184], ["S", "4e", 0, 0, 0.1786], ["S", "4f", "1/3", "2/3", 0.0597]], "relaxed_in": "r²SCAN+rVV10", "starting_structure": "a calculated one from the Alexandria database"}, "ground_state": {"method": "r²SCAN+rVV10", "program": "our DFT code", "energy_above_hull_meV_per_atom": 26, "magnetic_order": "none"}, "run_times": {"this_property": ["Our DFT code, r²SCAN+rVV10 single point with Bader charges (16 atoms, 288 k-points): 18 s on 16 vCPUs (AMD EPYC)."]}}